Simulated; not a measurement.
{"formula": "PtS2", "space_group": "P-3m1", "property": "point defect", "of": {"defect": "P on S's site"}, "method": {"name": "r²SCAN+rVV10 supercell at one k-point, searched from several starting structures in PBEsol, corrected for its size, and set against HSE06's band edges", "program": "VASP 6.6.1, with our DFT code for the band edges and the permittivity, and pydefect 0.10.1 for the correction", "known_error": "Twenty-four acceptors' levels were 0.26 eV from measured ones on average, and mostly too deep; formation energies were 0.5 eV off for Schottky and Frenkel pairs, nearly all in halides, and a like calculation of neutral oxygen vacancies was 0.8 eV off."}, "notes": ["Charges from +1 to −1 were calculated, in a supercell of 54 atoms whose images lie 10.7 Å apart. There, at one mean-value k-point, away from Γ, VASP relaxed seven defect structures with PBEsol, and then, with r²SCAN+rVV10, the best at each charge that the defect held. A relaxation stops, often at its first step in the second functional, once it is predicted to gain under 4 meV more in the first or 8 meV in the second, and that gain is counted. One that runs out of steps may have up to 50 meV left. The size correction (after Kumagai and Oba) uses a static permittivity of 9.9 to 19.4 by axis.", "This method has missed carriers that trap themselves on low-spin Co in its oxides, so it may miss one on Pt here, and a level near a band edge may in truth be deeper.", "Only the nearest neighbours are listed, so longer bonds may be left out."], "caution": "Some of these results are doubtful; see the notes after them.", "values": {"host_band_gap_eV": 1.22, "stable_charges": [0, -1], "transition_levels": [{"charges": "0/-1", "above_valence_band_eV": 0.29, "below_conduction_band_eV": 0.93}], "formation_energy_with_fermi_level_at_valence_band_top_eV": {"0": 1.52, "-1": 1.8}, "formation_energy_with_fermi_level_in_mid_gap_eV": 1.19, "growth_for_these_energies": {"favours_the_defect": "most", "chemical_potentials_from_elements_at_0_K_eV": {"P": -0.59, "S": -0.06}, "in_equilibrium_with": ["solid PtP₂ from the Materials Project"]}, "unpaired_electrons": {"0": 1, "-1": 0}}, "structure": {"cell": {"a": 3.552, "c": 5.127}, "sites": [["Pt", "1a", 0, 0, 0], ["S", "2d", "1/3", "2/3", 0.2391]], "relaxed_in": "r²SCAN+rVV10", "starting_structure": "a measured one from the Crystallography Open Database"}, "ground_state": {"method": "r²SCAN+rVV10", "program": "our DFT code", "energy_above_hull_meV_per_atom": 0, "magnetic_order": "none"}, "notes_on_the_results": {"notes": ["Aligned by the mean electrostatic potential, HSE06's valence-band top lies 0.21 eV below r²SCAN+rVV10's, and its conduction-band bottom 0.23 eV above r²SCAN+rVV10's, whose gap is 0.77 eV with the supercell's settings. These values leave out spin–orbit coupling, which widens the ground state's gap by 0.05 eV. Unless it is said below, a deep level stays put while those edges move, so its depth changes by that edge's shift.", "At a charge of 0 the hole has a wide orbital made of the band's own states, so that hole's energy is counted from the valence-band top, and moves with it from r²SCAN to HSE06.", "At a charge of −1, it has 3 Pt at 2.39 Å, where S had 3 Pt at 2.39 Å. At a charge of 0, with one unpaired electron and 31% of the atoms' spin on one P and one S, it has 3 Pt at 2.35 Å, where S had 3 Pt at 2.39 Å.", "The following capture's numbers are only for information, and aren't settled, since a carrier has a wide orbital, which so small a cell confines. At a charge of 0 the defect can capture an electron from the conduction-band bottom, which frees 0.93 eV. The atoms then move, by 2.0 amu^½ Å in mass-weighted distance, and give 0.09 eV to phonons, so the emission peaks at 0.85 eV. By the forces that set off that motion, the phonons' mean energy is 35 meV, and so the Huang–Rhys factor is 2.5. That makes the band 0.13 eV wide at half its height in the cold, and 0.17 eV at 300 K. The two states' parabolas cross 2.1 eV up, which is the classical barrier to capture without light. Any error in HSE06's gap passes into these energies.", "With the Fermi level at the valence-band top, the formation energy is 1.54 eV at a charge of +1. By these runs that charge is never stable, and in a larger cell the defect may not keep it.", "The remaining notes are on the crystal's structure and ground state.", "At its size, the gap in r²SCAN+rVV10 is typically 20 to 40% too narrow, by our tests, and can be under half the real one."]}, "run_times": {"this_property": ["Our DFT code, r²SCAN single point, 2 runs (3 atoms): 2 s (240 k-points) and 7 s (864 k-points) on 4 vCPUs (Intel Xeon).", "Our DFT code, r²SCAN single point with band energies, 4 runs (3 atoms): from 2 s (384 k-points, bands at 4 k-points) to 11 s (450 k-points, bands at 232 k-points) on 4 vCPUs, summing to 23 s.", "Our DFT code, HSE06 single point with band energies (3 atoms, 288 k-points, bands at 3 k-points): 16 s on 16 vCPUs (AMD EPYC).", "Our DFT code, HSE06 single point (3 atoms, 288 k-points): 7 s on 16 vCPUs (AMD EPYC).", "Our DFT code, r²SCAN DFPT Γ-point phonons, permittivity and Born charges with their ground state (3 atoms, 450 k-points, 576-point k-mesh for the field's response in a reduced basis): 79 s on 4 vCPUs (AMD EPYC).", "pydefect, finite-size charge corrections, 8 runs: 2 to 3 s each on 4 vCPUs, summing to 18 s.", "Its runs, timed or not, include those on the perfect crystal, and any on an element, but not those behind its hull of competing phases."]}}